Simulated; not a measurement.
{"molecule": "BH", "what": "The cross section and rate for the ionisation of boron monohydride by electrons, with its polarisability, in the gas", "formula": "HB", "about": "Each species is calculated as one molecule in vacuum, in its lowest form found. Molecules are chosen to fill series, and some have never been made.", "series": ["The ions of MH, in the gas", "The ions of BX, in the gas", "The ions of BHₙ, in the gas", "The ions of BHMeₙ, in the gas", "The ions of BHEtₙ, in the gas", "The ions of BHFₙ, in the gas", "The ions of BHClₙ, in the gas", "The ions of BHBrₙ, in the gas", "The ions of BHIₙ, in the gas", "The ions of BH(NH2)ₙ, in the gas", "The ions of BH(NMe2)ₙ, in the gas", "The ions of BH(OH)ₙ, in the gas", "The ions of BH(OMe)ₙ, in the gas"], "method": {"structure": "The lowest form found of the neutral, a singlet, from starts that the learned potential OrbMol-v2 proposed. It was relaxed in ωB97X-D3(BJ), in PySCF.", "cross_section": "The binary-encounter-Bethe (BEB) model of Kim and Rudd (Phys. Rev. A 50, 3954), a formula with no fitted constant, on the binding and kinetic energies of Hartree–Fock orbitals from PySCF 2.15.1. Those are in def2-TZVP. The level with the largest share (100%) of the orbital that ωB97X-D3(BJ)'s ion lacks is moved to ωB97M-V's vertical ionisation energy, as is any that lies above that, and the others keep Hartree–Fock's energies, which are often too deep. The rates depend strongly on those levels, so they're rougher than the peak. It's the total over all the ions that a collision gives, but leaves out excitation followed by autoionisation. Orbitals of like energies are listed together.", "on_G₀W₀'s_levels": "The same sum, on ωB97X-D3(BJ)'s orbitals in that basis, with their binding energies from PySCF's G₀W₀ (density-fitted, by analytic continuation), and with no level moved. Each estimates a band of the photoelectron spectrum, without spin–orbit coupling, though beyond about 20 eV a real band often breaks up into satellites. Levels that DFT puts deeper than 40 eV only keep DFT's energies, and are marked so. A level's make-up is Löwdin's, in the free atoms' orbitals.", "dipole_and_polarisability": "ωB97M-V without its VV10 term, in PySCF, with all electrons in x2c-TZVPPall and diffuse functions. The polarisability is the electronic part alone, from the dipole in small static fields."}, "checks_against_measurements": ["On 13 measured peak cross sections of main-group molecules (etchants, CO2 and halides of Si, Ga, Ge and Sn), BEB on Hartree–Fock's levels is off by a mean of 1.54 Å² (20.6%), and it misses the limits that were set beforehand (20% in values, 50% in their differences, and 85% of those with the right sign). Its mean signed error is -9.8%, and its largest is 3.71 Å². Its differences between related molecules are 38% off, and 10 of the 11 that are clearly not zero have the right sign. On those 13, BEB on G₀W₀'s levels is off by 22.7%, and misses the limits too. On 7 more (alcohols, oxides of nitrogen and C2H2), which are too few to judge, the two are off by 12.5% and 20.6%, or 16.1% and 19.5% with a rough value for SiMe4.", "The rates, and the cross sections away from the peak, aren't checked.", "On 240 measured photoelectron bands up to 20 eV, of 50 small closed-shell molecules with no metal (matched in order), G₀W₀ is off by a mean of 0.24 eV (1.6%) and at most 1.0 eV, which passes the limit of 3% that was set beforehand. On 58 measured first bands of closed shells, many with heavy atoms, G₀W₀ is off by a mean of 0.15 eV (1.3%) and at most 0.5 eV, which passes the limit of 3% that was set beforehand. Radicals' aren't checked.", "On 16 measured polarisabilities (of hydrides, halides, three metallocenes and OsO4), ωB97M-V is off by a mean of 0.31 Å³ (3.6%), which passes the limit of 6% that was set beforehand, as do its trends. It had no case like this one, so this counts as unchecked."], "vertical_ionisation_energy_eV": {"ωB97M-V": 9.74, "PBE0-D3(BJ)": 9.52, "r²SCAN-D4": 9.36, "B2GP-PLYP-D3(BJ)": 9.52, "CCSD(T)": 9.78}, "Hartree–Fock_orbitals_[binding_eV,kinetic_eV,electrons]": [[9.5, 21.5, 2, "moved to the ionisation energy"], [17.6, 22.8, 2], [209.2, 297.3, 2]], "BEB_cross_section_Å²": {"10 eV": 0.0439, "12 eV": 0.402, "15 eV": 0.882, "20 eV": 1.53, "30 eV": 2.38, "50 eV": 2.86, "70 eV": 2.84, "100 eV": 2.62, "200 eV": 1.93, "500 eV": 1.07, "1000 eV": 0.636}, "its_peak": {"eV": 58, "Å²": 2.88}, "BEB_rate_coefficient_for_Maxwellian_electrons_m³_per_s": {"kT = 2 eV": {"value": 1.7e-16, "with_the_methods'_highest_and_lowest_ionisation_energies": [1.6e-16, 2.2e-16]}, "kT = 3 eV": {"value": 1.1e-15, "with_the_methods'_highest_and_lowest_ionisation_energies": [1.1e-15, 1.4e-15]}, "kT = 5 eV": {"value": 6e-15, "with_the_methods'_highest_and_lowest_ionisation_energies": [5.9e-15, 6.9e-15]}, "kT = 10 eV": {"value": 2.6e-14, "with_the_methods'_highest_and_lowest_ionisation_energies": [2.5e-14, 2.8e-14]}}, "on_G₀W₀'s_levels": {"G₀W₀_levels_[binding_eV,kinetic_eV,electrons,make-up]": [[9.7, 22.3, 2, "48% B 2p, 39% B 2s"], [17.3, 23.9, 2, "47% B 2s, 42% H 1s"], [188.9, 296.6, 2, "100% B 1s", "DFT's"]], "BEB_cross_section_Å²": {"10 eV": 0.048, "12 eV": 0.403, "15 eV": 0.877, "20 eV": 1.53, "30 eV": 2.39, "50 eV": 2.87, "70 eV": 2.85, "100 eV": 2.64, "200 eV": 1.94, "500 eV": 1.08, "1000 eV": 0.643}, "its_peak": {"eV": 58, "Å²": 2.89}, "BEB_rate_coefficient_for_Maxwellian_electrons_m³_per_s": {"kT = 2 eV": 1.7e-16, "kT = 3 eV": 1.1e-15, "kT = 5 eV": 6e-15, "kT = 10 eV": 2.6e-14}, "agreement": "Its first level, at 9.71 eV, is within 1% of ωB97M-V's vertical ionisation energy. Its peak is within 1% of that on Hartree–Fock's levels, and its rate at kT = 3 eV is within 1% of theirs."}, "in_ωB97M-V": {"dipole_moment_D": 1.5, "mean_polarisability_Å³": 3.45}, "atoms_in_ωB97X-D3(BJ)_Å": "B 0.000 0.000 0.000; H -0.680 0.554 0.872", "run_times": ["ωB97X-D3(BJ) relaxations of a neutral species, with its vibrations, and its single points in four functionals and with spin–orbit coupling, and its ions at that structure, its Hartree–Fock orbitals and its dipole in small fields, in PySCF (2 atoms): 21 s on 4 vCPUs (AMD EPYC).", "ωB97X-D3(BJ) single points of a neutral and its cation, with the neutral's Hartree–Fock orbitals and G0W0 levels, in PySCF (2 atoms): 5 s on 4 vCPUs (AMD EPYC)."]}